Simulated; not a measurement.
{"formula": "K2NiCl6", "space_group": "Fm-3m", "property": "spin–orbit splittings at the band edges", "method": {"name": "r²SCAN with spin–orbit coupling", "program": "dft", "known_error": "In our tests on 11 semiconductors with no atom heavier than tellurium, r²SCAN's split-off energies were typically 5% under the measured ones (in Carrier and Wei, arXiv:cond-mat/0403409), while its gaps are usually too narrow, and its spin splittings have had only one test against measurement (Sakano et al., arXiv:1205.3005)."}, "notes": ["The bands, and so the gap, were made self-consistent with spin–orbit coupling, with no atom moved.", "The crystal has an inversion, which with time reversal keeps every level twofold, so no band's spins are split.", "The remaining notes are on the crystal's structure and ground state.", "In a compound of low-spin Fe, Co or Ni without moments, the gap in r²SCAN+U+rVV10 can be too wide as well as too narrow."], "structure": {"cell": {"a": 9.455}, "sites": [["K", "8c", 0.25, 0.25, 0.25], ["Ni", "4a", 0, 0, 0], ["Cl", "24e", 0.2354, 0, 0]], "relaxed_in": "r²SCAN+U+rVV10 (U = 2.4 eV on Ni)", "starting_structure": "a calculated one from the Alexandria database"}, "values": {"r²SCAN_gap_without_the_coupling_eV": 0.58, "r²SCAN_gap_with_the_coupling_eV": 0.56, "valence_top_at": "Γ", "conduction_bottom_at": "X", "valence_split_off_energy_eV": 0.07, "valence_spin_splitting_meV": 0, "valence_spin_splitting_coefficient_α_eV_Å": 0, "conduction_spin_splitting_meV": 0, "conduction_spin_splitting_coefficient_α_eV_Å": 0}, "ground_state": {"method": "r²SCAN+U+rVV10", "program": "dft", "energy_above_hull_meV_per_atom": 72, "magnetic_order": "none"}, "notes_on_the_results": {"notes": ["Without the coupling, the valence edge at Γ is a threefold level. With it, the edge there is fourfold, counting spins, and a twofold level lies 70 meV lower, which is the split-off energy.", "Without the coupling, the conduction edge isn't a threefold level that lies clear of the other bands, so it gets no split-off energy."]}, "run_times": {"this_property": ["r²SCAN single point, 2 runs (9 atoms): 6 s (4×4×4 k-mesh) and 11 s (6×6×6 k-mesh) on 4 vCPUs (Intel Xeon).", "r²SCAN single point with band energies, 2 runs (9 atoms, 5×5×5 k-mesh): 8 s (bands at 5 k-points) and 10 s (bands at 29 k-points) on 4 vCPUs (Intel Xeon).", "r²SCAN+SOC single point with band energies (9 atoms, 4×4×4 k-mesh, with a search for the band edges over many further k-points): 8 s on 16 vCPUs (Intel Xeon).", "Together these used 4.5 vCPU-minutes."]}}